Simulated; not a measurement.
{"formula": "Ag2MgSiTe4", "space_group": "I-42m", "property": "dielectric response", "method": {"name": "r²SCAN perturbation theory for the field, and r²SCAN+rVV10 finite displacements for the vibrations, at 0 K", "program": "dft"}, "notes": ["In our tests on crystals that have gaps under 1.5 eV and no Pb or Bi, the electronic permittivity was up to 40% off.", "The indices and the reflectance, at normal incidence, hold well below the gap and above the vibrations, and the polarisability is by Clausius and Mossotti's relation. A single permittivity is a mean over directions, and the single index and the reflectance follow from the mean electronic permittivity. The principal indices are listed lowest first, and the birefringence is their spread.", "Tensors have x along a and y in the plane of a and b, and a Born tensor is that of the atom at its site's listed position, with a row for each direction of the field.", "The listed frequencies are harmonic, at Γ and transverse, with each degenerate set given once. Stability away from Γ wasn't calculated.", "The static permittivity is for a cell that keeps its shape, so it leaves out any part from a piezoelectric strain.", "The values leave out spin–orbit coupling.", "The remaining notes are on the crystal's structure and ground state.", "r²SCAN+rVV10 puts Cu's and Ag's filled d levels too high, so such a compound's gap is typically 0.6 to 1.1 eV too narrow, and can close.", "With spin–orbit coupling a gap in r²SCAN+rVV10 is usually too narrow, so it needn't be nearer the real one than the gap without."], "caution": "Some of these results are doubtful; see the notes after them.", "structure": {"cell": {"a": 6.27, "c": 12.535}, "sites": [["Ag", "4d", 0, 0.5, 0.25], ["Mg", "2a", 0, 0, 0], ["Si", "2b", 0, 0, 0.5], ["Te", "8i", 0.2297, 0.2297, 0.3799]], "relaxed_in": "r²SCAN+rVV10", "starting_structure": "a calculated one, made by putting other elements into a structure from the Materials Project or the Crystallography Open Database and relaxing it with the learned potential PET-OMat"}, "values": {"static_permittivity": 9.83, "electronic_permittivity": 7.99, "ionic_permittivity": 1.84, "refractive_index": 2.83, "principal_refractive_indices": [2.773, 2.773, 2.93], "birefringence": 0.156, "reflectance_below_the_gap": 0.228, "electronic_polarisability_Å3_per_formula_unit": 41.2, "static_permittivity_tensor": [[9.8, 0, 0], [0, 9.8, 0], [0, 0, 9.89]], "electronic_permittivity_tensor": [[7.69, 0, 0], [0, 7.69, 0], [0, 0, 8.58]], "born_charges_e": [{"site": "Ag", "mean": 1.05, "tensor": [[1.03, -0.08, 0], [0.08, 1.03, 0], [0, 0, 1.08]]}, {"site": "Mg", "mean": 2.12, "tensor": [[2.48, 0, 0], [0, 2.48, 0], [0, 0, 1.4]]}, {"site": "Si", "mean": 2.39, "tensor": [[2.28, 0, 0], [0, 2.28, 0], [0, 0, 2.63]]}, {"site": "Te", "mean": -1.65, "tensor": [[-1.7, -0.63, 0.07], [-0.63, -1.7, 0.07], [0.3, 0.3, -1.55]]}], "infrared_active_frequencies_cm-1": [31, 59, 82, 115, 126, 140, 227, 228, 329, 354], "permittivity_that_each_adds": [0.01, 0.04, 0.01, 0.2, 0.09, 0.16, 0.88, 0.04, 0.23, 0.19], "other_optical_frequencies_cm-1": [37, 121, 122, 150, 158], "highest_polar_longitudinal_frequency_cm-1": 366}, "ground_state": {"method": "r²SCAN+rVV10", "program": "dft", "energy_above_hull_meV_per_atom": 30, "magnetic_order": "none"}, "notes_on_the_results": {"notes": ["The least direct gap is only 0.99 eV in r²SCAN, whose gaps are usually too narrow, so the electronic permittivity and the figures that follow from it may be too large. In our tests r²SCAN's ε∞ was 7% above measurement in GaAs, but 29% in Cu₂O, whose band edge has d states.", "Of the 1.84 that the ions add to the mean permittivity, 0.88 comes from the vibration at 227 cm⁻¹ (kinetic energy 87% Mg and 13% Te), 0.23 from that at 329 cm⁻¹ (88% Si and 10% Te) and 0.20 from that at 115 cm⁻¹ (71% Ag and 27% Te). The polar vibrations' mean frequency, weighted by what each adds and taken over inverse squares, is 188 cm⁻¹. That leaves out those under 115 cm⁻¹, which together add only 0.05.", "The lowest optical vibration's kinetic energy is 61% Te and 30% Ag, and the highest one's 86% Si."], "on_the_method": {"known_error": "In our tests against measurements, in r²SCAN, electronic permittivities over 5, in transition metals' compounds, were typically 16% too high (12 crystals), and static ones under 20 in those compounds were 13% off (10, mostly measured at room temperature)."}}, "run_times": {"this_property": ["r²SCAN+rVV10 finite-difference Γ-point phonons with their ground state (8 atoms, 5×5×5 k-mesh): 6 s on one H100 GPU.", "r²SCAN DFPT permittivity and Born charges with their ground state (8 atoms, 5×5×5 k-mesh, 5×5×5 k-mesh for the density and further k-points of its own for the field's response): 1.8 min on 4 vCPUs (Intel Xeon 6975P-C).", "Together these used 7.0 vCPU-minutes and 6 s of an H100."]}}